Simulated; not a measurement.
{"formula": "GdOsRhSi2", "space_group": "I-4m2", "property": "orbital make-up of the electronic states", "method": {"name": "r²SCAN, with Löwdin's projections of the states", "program": "our DFT code", "known_error": "In our tests on 61 crystals, our DFT code and VASP agreed within 0.05 eV on a centre and 1 point on a share nine times in ten, but another choice of orbitals often changes a share by 10 to 60% of itself, and typically moves a centre by 0.1 eV, or by 0.3 for an early metal's d and 0.7 for a metal's p."}, "notes": ["Our DFT code projects the states on free atoms' orbitals, made orthogonal by Löwdin's method, and our own script averages over energy, so counts and shares are approximate.", "A shell's centre is the mean energy of the middle 80% of its filled states, over all its element's atoms, and its marks are the means around their 10% and 90% points. Its count includes its share of the bonds, so a formally empty shell has one too.", "r²SCAN puts Gd's filled 4f states about 3 eV too high, and its empty ones too low.", "Energies are from the Fermi level, and states are counted down to −12 eV, or −17 for Gd 5d and Si 3p. A shell may have gaps between its marks, so its centre is a mean and needn't be a level. Weight in a distant band can pull a mark far out, and the centre too.", "Densities of states are of both spins, and are converged to about 5%, except beside narrow peaks and in dips. Those at the Fermi level are averaged over about 0.1 eV, so beside a steep edge they take in its tail.", "The rest of the states lies in shells that aren't named, such as most elements' outer s, or in no orbital, as between the atoms. Most metals' empty p shells aren't projected on, so their neighbours' counts and shares take in part of that weight.", "The d shell of Gd is wide enough to take in part of the neighbours' states, so its weight in the filled states and at the Fermi level can be too high.", "These states are calculated without spin–orbit coupling, which would split Gd 4f and Os 5d.", "The remaining notes are on the crystal's structure and ground state.", "r²SCAN can choose the wrong magnetic order in a metal."], "values": {"filled_shells": {"Gd 5d": {"electrons_per_atom": 2.1, "centre_eV": -3.0, "lower_mark_eV": -8.1, "upper_mark_eV": -0.4}, "Gd 4f": {"electrons_per_atom": 7.1, "centre_eV": -5.17, "lower_mark_eV": -5.3, "upper_mark_eV": -5.0}, "Os 5d": {"electrons_per_atom": 7.2, "centre_eV": -2.84, "lower_mark_eV": -5.7, "upper_mark_eV": -1.0}, "Rh 4d": {"electrons_per_atom": 8.4, "centre_eV": -3.32, "lower_mark_eV": -5.6, "upper_mark_eV": -1.5}, "Si 3p": {"electrons_per_atom": 2.8, "centre_eV": -3.98, "lower_mark_eV": -6.6, "upper_mark_eV": -1.3}}, "states_at_the_fermi_level_per_eV_per_atom": 0.31, "mean_states_per_eV_per_atom_in_ranges_from_the_fermi_level": {"−1.5 to 0 eV": 0.56, "−0.3 to 0 eV": 0.36, "0 to 0.3 eV": 0.3, "0 to 1.5 eV": 0.42}, "shares_at_the_fermi_level_percent": {"Gd 5d": 30, "Os 5d": 22, "Si 3p": 16, "Rh 4d": 13, "Gd 4f": 2, "the rest": 16}, "states_at_the_fermi_level_per_eV_per_atom_of_its_element": {"Gd 5d": 0.46, "Gd 4f": 0.038, "Os 5d": 0.35, "Rh 4d": 0.2, "Si 3p": 0.13}}, "structure": {"cell": {"a": 4.127, "c": 9.787}, "sites": [["Gd", "2a", 0, 0, 0], ["Os", "2c", 0, 0.5, 0.25], ["Rh", "2d", 0, 0.5, 0.75], ["Si", "4e", 0, 0, 0.3719]], "relaxed_in": "r²SCAN", "starting_structure": "a calculated one from the Open Quantum Materials Database"}, "ground_state": {"method": "r²SCAN", "program": "our DFT code", "energy_above_hull_meV_per_atom": 0, "magnetic_order": "antiferromagnetic"}, "notes_on_the_results": {"notes": ["Within 1.5 eV of the Fermi level the density of states, per eV and atom and averaged over about 0.1 eV, is highest (0.98) at −1.35 eV. Within 1.5 eV of the Fermi level it is lowest (0.28) at +0.35 eV."]}, "run_times": {"this_property": ["Our DFT code, r²SCAN single point with density of states (10 atoms, 9×9×9 k-mesh, 17×17×17 k-mesh for the density of states, spin-polarised): 4.0 min on 16 vCPUs (AMD EPYC)."]}}